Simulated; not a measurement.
{"formula": "KScCrBr6", "space_group": "C2/c", "property": "band gap", "method": {"name": "HSE06, without phonons or spin–orbit coupling", "program": "dft", "known_error": "In our tests on 44 magnetic insulators of 3d metals, HSE06 missed the measured gap, mostly an edge of absorption, by 0.7 eV on average, and was usually too wide."}, "notes": ["The least direct gap is taken within one spin.", "Excitations within a partly filled d shell can absorb light far below this gap.", "Coordinates of k are in the reciprocal axes of the conventional cell.", "The remaining notes are on the crystal's structure and ground state.", "r²SCAN+U+rVV10 can choose the wrong magnetic order, or give one to a crystal that really has none.", "With a U, an order of the d orbitals can distort a crystal far more than it really does."], "caution": "The crystal's structure or ground state is in some doubt; see the notes after the results.", "values": {"band_gap_eV": 2.89, "gap_type": "indirect", "valence_top_at": "Γ", "conduction_bottom_at": "zone-boundary point k = (0.5, 0.5, 0)", "least_direct_gap_eV": 2.96, "least_direct_gap_at": "zone-boundary point k = (0.5, 0.5, 0)", "sizes_of_the_largest_moments_within_atomic_spheres_μB": {"Cr": 3.57}}, "structure": {"cell": {"a": 7.055, "b": 11.574, "c": 14.032, "beta": 92.73}, "sites": [["K", "4a", 0, 0, 0], ["Sc", "4e", 0, 0.3346, 0.25], ["Cr", "4e", 0, 0.6731, 0.25], ["Br", "8f", 0.1238, 0.4884, 0.8605], ["Br", "8f", 0.1739, 0.1935, 0.3667], ["Br", "8f", 0.1849, 0.1738, 0.8507]], "relaxed_in": "r²SCAN+U+rVV10 (U = 1 eV on Cr)", "starting_structure": "a calculated one from the Alexandria database"}, "ground_state": {"method": "r²SCAN+U+rVV10", "program": "dft", "energy_above_hull_meV_per_atom": 28, "band_gap_eV": 1.36, "magnetic_order": "ferromagnetic", "kind_of_order_is_decided_in_this_method": false}, "notes_on_the_results": {"notes": ["Both edges belong to the majority spin.", "The remaining notes are on the crystal's structure and ground state.", "The crystal's relaxation began in space group P-31c with 18 atoms in the primitive cell, and didn't keep that symmetry.", "The magnetic order is undecided, since the lowest states are too close to rank with confidence."]}, "run_times": {"this_property": ["HSE06 single point with band energies (18 atoms, 18 k-points, bands at 4 k-points, spin-polarised): 34 s on 32 vCPUs (Intel Xeon)."]}}